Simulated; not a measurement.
{"formula": "Mn2AmCmO6", "space_group": "Pmn2_1", "property": "relaxed structure and formation energy", "method": {"name": "r²SCAN+U (U = 1.7 eV on Mn)", "program": "dft", "known_error": "On oxides and halides with a U in our tests, it missed measured formation enthalpies by 0.03 eV per atom and volumes by 1% on average."}, "notes": ["DFT took every step of the relaxation. No distortion of lower symmetry was looked for, except any that an order of spins or orbitals brings, so the crystal may be unstable against one.", "The hull is built from a list of measured and predicted phases of these elements, in the same method. Most of those were relaxed by a learned potential and then loosely by DFT, which in a few left the potential's cell as it was.", "The energies of the metals with a U, and of O₂, F₂ and Cl₂, each have a shift that is fitted to measured formation enthalpies.", "The density takes Am's mass number as 243.", "The density takes Cm's mass number as 247.", "A label such as O1 counts that element's sites, in the structure's order.", "Nearly all the compounds of Am and Cm from which the hull is built are copies of like elements' compounds, so a missing competing phase is likelier than usual.", "A partly filled 5f shell has several states in r²SCAN, and a calculation can end in one that is up to 0.1 eV per atom above the lowest, with another gap and another ranking of the magnetic orders. In our tests against measurement, r²SCAN bound trivalent americium too weakly, by about 0.8 eV for each Am atom, and tetravalent by 0.4. So it can make americium divalent where it really isn't.", "The moments on americium are the spins alone, without the orbital moment. In trivalent americium, the usual kind, the orbital moment cancels the spin, so americium may really have no moment.", "r²SCAN+U can choose the wrong magnetic order, or give one to a crystal that really has none."], "caution": "Some of these results are doubtful; see the notes after them.", "values": {"formation_energy_eV_per_atom": -2.8, "energy_above_hull_meV_per_atom": 9, "band_gap_eV": 0.0, "states_at_fermi_level_per_eV_per_atom": 0.03, "unenhanced_sommerfeld_coefficient_mJ_per_K2_per_mol_of_atoms": 0.08, "density_g_per_cm3": 9.66, "volume_Å3_per_atom": 11.96, "magnetic_order": "ferrimagnetic", "kind_of_order_is_decided_in_this_method": true, "net_moment_μB_per_formula_unit": 5.0, "formation_energy_with_spin_orbit_eV_per_atom": -2.808, "band_gap_with_spin_orbit_eV": 0.0, "states_at_fermi_level_with_spin_orbit_per_eV_per_atom": null, "dimensions_of_bonding": 3, "is_polar": true, "nearest_neighbours_Å": {"Mn–O": 1.92, "Am–O": 2.32, "Cm–O": 2.35}, "neighbours": {"Mn": "6 O (4 at 1.92 to 1.96 and 2 at 2.22 to 2.25 Å) [MnO₆ octahedron, uneven bonds, angles 87 to 93°]", "Am": "8 O at 2.32 to 2.64 Å [1 more O at 3.20 Å]", "Cm": "8 O at 2.35 to 2.61 Å [1 more O at 3.19 Å]", "O1 and O2": "2 Mn at 1.95 to 1.96 Å (148 to 149° apart), 1 Cm at 2.35 to 2.41 Å and 1 Am at 2.32 to 2.45 Å", "O3": "2 Mn at 1.92 and 2.25 Å, 1 Am at 2.37 Å and 2 Cm at 2.58 and 2.61 Å", "O4": "2 Mn at 1.92 and 2.22 Å, 1 Cm at 2.38 Å and 2 Am at 2.59 and 2.64 Å"}, "shortest_distances_of_other_pairs_Å": {"Mn–Cm": 3.14, "Mn–Am": 3.14, "Mn–Mn": 3.76, "Am–Cm": 3.87}, "lowest_mixture_of_other_formulas": [{"formula": "MnCmO3", "space_group": "Pnma", "share_of_atoms": 0.5, "formation_energy_eV_per_atom": -2.889, "structure_is_by_analogy": true}, {"formula": "Am9O16", "space_group": "P-1", "share_of_atoms": 0.278, "formation_energy_eV_per_atom": -3.286, "structure_is_by_analogy": true}, {"formula": "Mn3O4", "space_group": "I4_1/amd", "share_of_atoms": 0.156, "formation_energy_eV_per_atom": -2.061}, {"formula": "MnO", "space_group": "Fm-3m", "share_of_atoms": 0.067, "formation_energy_eV_per_atom": -1.97, "structure_is_from": "the Materials Project"}], "energy_above_that_mixture_meV_per_atom": 9}, "structure": {"cell": {"a": 7.534, "b": 5.879, "c": 5.403}, "sites": [["Mn", "4b", 0.2498, 0.2475, 0], ["Am", "2a", 0, 0.8192, 0.0105], ["Cm", "2a", 0, 0.3263, 0.4855], ["O", "2a", 0, 0.2244, 0.906], ["O", "2a", 0, 0.7235, 0.5933], ["O", "4b", 0.2043, 0.5727, 0.2103], ["O", "4b", 0.2055, 0.0739, 0.2941]], "relaxed_in": "r²SCAN+U (U = 1.7 eV on Mn)", "before_relaxation": {"source": "a guess, made by putting other elements into another crystal's structure, with its cell estimated from like compounds, by learned potentials and a fit to DFT's volumes", "left_out_as_compressed": true, "compared_with": "the relaxed cell, which is over 3% larger"}}, "notes_on_the_results": {"notes": ["The values with spin–orbit coupling rest on a further run, with no atom moved and the spins started along c. All the others leave it out. With Pa to Cm we haven't tested the coupling's effect on the formation energy against measurement, and it can differ much between functionals and between programs. The states vary steeply with energy near the Fermi level, so their average can be far from the density at that level itself.", "The states at the Fermi level are averaged over about 0.1 eV. Its bands overlap so little that this average may be what gives it most of them, so they and the Sommerfeld coefficient are only rough.", "Through its 6 O, Mn shares faces with 1 Am and 1 Cm, edges with 2 Am and 2 Cm, and corners with 6 Mn (Mn–O–Mn 147 to 149°), 1 Am and 1 Cm. Through its 8 O, Am shares faces with 2 Mn, edges with 4 Mn and 4 Cm, and corners with 2 Mn, 4 Am and 2 Cm. Through its 8 O, Cm shares faces with 2 Mn, edges with 4 Mn and 4 Am, and corners with 2 Mn, 2 Am and 4 Cm.", "The formation energy is relative to Mn's fitted energy, distorted double hcp Am (antiferromagnetic in r²SCAN, unlike the real metal), antiferromagnetic distorted double hcp Cm and O₂'s fitted energy.", "Another structure of this formula, one built by analogy with a form of CaNdMn₂O₆, in space group Pmc2_1, is level with the crystal, and has nearly the same volume.", "The relaxed crystal is itself among the listed phases, one built by analogy with a form of CaNdMn₂O₆.", "Americium and curium have no stable isotopes, so this crystal is radioactive.", "Occupations of the d shells' natural orbitals, out of 1 for each spin, with U = 1.7 eV on Mn: Mn, majority 1.00, 0.99 × 2, 0.96, 0.50 and minority 0.24, 0.14, 0.10, 0.08, 0.06.", "The electrons with a U may settle in several states, and this is the lowest that a search found in this cell.", "Any gap is under 0.05 eV, as the valence and conduction bands touch or nearly do. r²SCAN puts the filled 5f levels of americium too high and the empty ones too low, which can close a gap, and then makes its magnetic order unreliable.", "With spin–orbit coupling it has no gap, as the valence and conduction bands, of both spins together, touch.", "The crystal comes out as a metal with its U, which suits insulators: a U favours moments, and an order of charges or orbitals that would open a gap can be missed.", "r²SCAN+U can leave a compound of trivalent Mn without a gap, and in another magnetic order, where the real one is an insulating antiferromagnet."]}, "run_times": {"relaxation_and_ground_state": ["r²SCAN+U single point, 4 runs (20 atoms, spin-polarised): from 37 s (24 k-points, light settings) to 2.6 min (36 k-points) on 4 vCPUs (Intel Xeon), summing to 6.3 min.", "r²SCAN+U single point, 58 runs (spin-polarised): from 32 s (20 atoms, 120 k-points, light settings) to 3.5 min (20 atoms, 392 k-points) on 16 vCPUs, summing to 71 min.", "r²SCAN+U search for the lowest filling of the orbitals, 2 runs (20 atoms, 18 k-points, spin-polarised, light settings): 48 s to 4.7 min each on 4 vCPUs (Intel Xeon).", "r²SCAN+U relaxation, 3 runs (20 atoms, spin-polarised): from 2.5 min (160 k-points, 2 steps) to 13 min (90 k-points, 16 steps) on 16 vCPUs (Intel Xeon), summing to 22 min.", "r²SCAN+U single point with band energies, 3 runs (20 atoms, 392 k-points, spin-polarised): from 2.6 min (bands at 4 k-points) to 3.7 min (bands at 182 k-points) on 16 vCPUs (Intel Xeon), summing to 9.5 min.", "r²SCAN+U single point with density of states (20 atoms, 72 k-points, 576-point k-mesh for the density of states, spin-polarised): 2.5 min on 16 vCPUs (Intel Xeon).", "r²SCAN+U+SOC single point with density of states (20 atoms, 72 k-points, 576-point k-mesh for the density of states): 11 min on 16 vCPUs (Intel Xeon).", "r²SCAN+U+SOC single point with band energies (20 atoms, 72 k-points, bands at 20 k-points): 6.7 min on 16 vCPUs (Intel Xeon).", "Together these used 33 vCPU-hours."]}}